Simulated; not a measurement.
{"formula": "Sc3Ru2", "space_group": "I4/mmm", "property": "Mössbauer parameters", "of": {"nucleus": "99Ru"}, "method": {"name": "r²SCAN", "program": "dft", "known_error": "In our tests its isomer shifts missed 11 measured ones by 0.06 mm/s on average, of a range of 1.9."}, "notes": ["The parameters are for atoms at rest. Velocities are for the γ ray of 89.4 keV. The coupling is eQVzz, for the excited level's tabulated quadrupole moment Q of +231 mb (Stone, IAEA, INDC(NDS)-0833, 2021).", "The isomer shift is against Ru metal, from the density at the nucleus by a straight line that is fitted to the measured shifts of 11 sites. Four of those are complex ions, which we calculated in salts of our own choice. We haven't compared this nucleus's calculated couplings with measured ones."], "structure": {"cell": {"a": 3.239, "c": 17.466}, "sites": [["Sc", "2a", 0, 0, 0], ["Sc", "4e", 0, 0, 0.1757], ["Ru", "4e", 0, 0, 0.405]], "relaxed_in": "r²SCAN", "starting_structure": "a guess, made by putting other elements into another crystal's structure, and relaxing or resizing it with learned potentials"}, "values": {"sites": {"Ru": {"isomer_shift_mm_per_s": -0.07, "quadrupole_coupling_mm_per_s": 0.2, "Vzz_1e21_V_per_m2": 2.61, "asymmetry": 0, "Vzz_axis": "along c"}}}, "ground_state": {"method": "r²SCAN", "program": "dft", "energy_above_hull_meV_per_atom": 0, "magnetic_order": "none"}, "notes_on_the_results": {"notes": ["By Löwdin's projections, Ru's d orbitals hold 7.60 electrons, and dxy + dx²−y² − (dxz + dyz)/2 − dz² is −0.05, with z along the axis of Vzz. These counts move charge from anions to cations, so they compare only between sites with like neighbours, and to about 0.03 electron. A positive imbalance makes Vzz more positive, but uneven p orbitals, which aren't counted, often outweigh it."]}, "run_times": {"this_property": ["r²SCAN single point with electric field gradients (5 atoms, 5,400 k-points): 9 s on 16 vCPUs (AMD EPYC).", "r²SCAN single point with electric field gradients (5 atoms, 2,048 k-points): 18 s on 4 vCPUs (AMD EPYC).", "r²SCAN single point (5 atoms, 1,125 k-points): 10 s on 4 vCPUs (AMD EPYC).", "Together these used 4.3 vCPU-minutes."]}}